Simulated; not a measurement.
{"formula": "Sc2Ir5SiB2", "space_group": "P4/mbm", "property": "Seebeck coefficient against doping and temperature", "of": {"carriers": "holes"}, "method": {"name": "Boltzmann equation at a constant relaxation time, on r²SCAN's bands with spin–orbit coupling", "program": "The DFT code and BoltzTraP2 26.3.1", "known_error": "In our tests on six undoped semimetals at 300 K, it had the wrong sign in four, and missed the measured coefficients by 9 to 177 μV/K. In later tests with the DFT code on ScAs and WSi₂, whose bands overlap by over 1 eV, it had the right signs, and missed their small coefficients by up to 7 μV/K. Our only test on a doped crystal whose bands overlap by over 0.1 eV in r²SCAN was Cu₃SbSe₄, which is really a semiconductor, and there it missed measured coefficients by up to 340 μV/K. Our checks add no k-points between the lines that a note describes, so a value can occasionally be off by several times what they show, above all where many bands cross near an edge, as in a supercell."}, "notes": ["Each mass is that of one parabolic band with as many holes and the same conductivity or Seebeck coefficient. Those are of the holes alone, and count the undoped crystal's own among them. The Seebeck mass is null where no such band was found.", "The values without an axis are for grains of all orientations side by side.", "While one sign of carrier conducts, the coefficient depends on how the relaxation time changes with energy, and not on its length. The second set of values has scattering in proportion to the density of states, which in doped crystals missed measurements by more, nearly always falling short, and sometimes had the wrong sign. Among undoped semimetals it had the measured sign in CoSi, NbP, NbAs, TaAs and ScAs, but on r²SCAN's bands not in Fe₂VAl.", "Doping only moves the Fermi level in the static crystal's bands, which is crude at 10²¹ per cm³. Phonon drag and polarons are left out, and whether the crystal can be so doped or so heated isn't calculated."], "caution": "Some of these results are doubtful; see the notes after them.", "values": {"net_doping_per_cm3": [1e+18, 1e+19, 1e+20, 1e+21], "seebeck_coefficient_microvolt_per_K": {"300 K": [-20, -20, -21, -30], "600 K": [-38, -38, -39, -49], "900 K": [-53, -53, -54, -63]}, "seebeck_coefficient_with_scattering_by_density_of_states_microvolt_per_K": {"300 K": [-25, -25, -26, -35], "600 K": [-46, -46, -47, -55], "900 K": [-58, -58, -59, -67]}, "seebeck_coefficient_by_axis_microvolt_per_K": {"a": {"300 K": [-9, -9, -10, -14], "600 K": [-19, -19, -19, -24], "900 K": [-27, -27, -28, -33]}, "c": {"300 K": [-23, -23, -24, -34], "600 K": [-44, -44, -45, -56], "900 K": [-60, -60, -61, -72]}}, "conductivity_over_relaxation_time_1e18_per_ohm_m_s": {"300 K": [200, 200, 190, 160], "600 K": [190, 190, 190, 160], "900 K": [190, 190, 190, 160]}, "conductivity_over_relaxation_time_by_axis_1e18_per_ohm_m_s": {"a": {"300 K": [63, 63, 63, 58], "600 K": [62, 62, 62, 57], "900 K": [61, 61, 60, 56]}, "c": {"300 K": [460, 460, 460, 380], "600 K": [450, 450, 450, 380], "900 K": [450, 450, 440, 380]}}, "undoped_seebeck_coefficient_microvolt_per_K": {"300 K": -20, "600 K": -38, "900 K": -53}, "undoped_seebeck_coefficient_with_scattering_by_density_of_states_microvolt_per_K": {"300 K": -25, "600 K": -46, "900 K": -58}, "undoped_seebeck_coefficient_by_axis_microvolt_per_K": {"a": {"300 K": -9, "600 K": -19, "900 K": -27}, "c": {"300 K": -23, "600 K": -44, "900 K": -60}}, "undoped_conductivity_over_relaxation_time_1e18_per_ohm_m_s": {"300 K": 200, "600 K": 190, "900 K": 190}, "undoped_conductivity_over_relaxation_time_by_axis_1e18_per_ohm_m_s": {"a": {"300 K": 63, "600 K": 62, "900 K": 61}, "c": {"300 K": 460, "600 K": 450, "900 K": 450}}, "undoped_carriers_of_each_sign_per_cm3": {"300 K": 4.6e+21, "600 K": 4.6e+21, "900 K": 4.6e+21}, "fermi_level_below_the_valence_band_top_eV": {"300 K": [1.06, 1.07, 1.07, 1.12], "600 K": [1.06, 1.06, 1.07, 1.12], "900 K": [1.06, 1.06, 1.07, 1.12]}, "conductivity_mass_in_electron_masses": {"300 K": [2.5, 2.5, 2.5, 2.7], "600 K": [2.5, 2.5, 2.6, 2.8], "900 K": [2.6, 2.6, 2.6, 2.8]}, "seebeck_mass_in_electron_masses": {"300 K": [null, null, null, null], "600 K": [null, null, null, null], "900 K": [null, null, null, null]}, "overlap_of_these_bands_eV": 1.49}, "structure": {"cell": {"a": 9.187, "c": 3.108}, "sites": [["Sc", "4g", 0.1753, 0.6753, 0], ["Ir", "2c", 0, 0.5, 0.5], ["Ir", "8j", 0.0704, 0.2123, 0.5], ["Si", "2a", 0, 0, 0], ["B", "4g", 0.3761, 0.8761, 0]], "relaxed_in": "r²SCAN", "starting_structure": "a measured one from the Crystallography Open Database"}, "ground_state": {"method": "r²SCAN", "program": "dft", "energy_above_hull_meV_per_atom": 0, "magnetic_order": "none"}, "notes_on_the_results": {"notes": ["The undoped crystal's own electrons and holes change the coefficient by 10 μV/K or more up to 10²¹ per cm³ at 300 K, up to 10²¹ at 600 K and up to 10²¹ at 900 K, and the second set's often at heavier doping and lower temperature too. Those values, of which some even have their sign reversed, hang on the overlap, and on giving electrons and holes the same relaxation time. r²SCAN can close a real gap. HSE06 gives these bands no gap.", "The bands have an overlap of 1.49 eV, against an overlap of 1.56 eV without spin–orbit coupling. A narrow gap or an overlap can change much with the method, and these results with it.", "Within 0.3 eV of their top, the valence bands have maxima at a point near k = (0.5, 0, 0.17) (4 valleys). Here k is in the reciprocal axes of the conventional cell. Valleys with a barrier of under 15 meV between them count as one. Where two bands cross, the interpolation can make the crossing look like a valley.", "The sums count the calculated bands' states within 1.2 eV of the band edges, with BoltzTraP2's limit on the Fermi function's argument (fd._FD_XMAX) set to 60. For the second set, our script finds the mean squared velocity at each energy in bins of 0.005 meV, on up to eight randomly shifted k-meshes.", "BoltzTraP2 interpolated the bands from 1,082 k-points that symmetry leaves distinct, and misses further points in and around the overlap by about 2 meV. The crystal's lattice planes lie up to 9.2 Å apart, so each k-point near a band edge was put on a line of 12 across the zone, at right angles to those planes. As a check, the sums were repeated with lines of half as many, and on a coarser mesh of the interpolated bands, each time with other random shifts. That changes the given tables of Seebeck coefficients and conductivities by 2% or less, with a coefficient's size taken as at least 86 μV/K and at most 500.", "If the real crystal has a gap, even HSE06 may leave it too narrow or closed, since the structure was relaxed without one, which can move the bonds that set it.", "The undoped values hang on the overlap, and the coefficient above all on the assumption that electrons and holes have the same relaxation time.", "No doping that was calculated gives the coefficient the carriers' own sign, so they have no power factor."]}, "run_times": {"this_property": ["r²SCAN+SOC single point with band energies, 6 runs (20 atoms, 224 k-points): from 46 s (bands at 27 k-points) to 2.0 min (bands at 127 k-points) on 16 vCPUs (AMD EPYC), summing to 8.3 min.", "r²SCAN+SOC single point with band energies, 3 runs (20 atoms, 224 k-points): from 2.2 min (bands at 150 k-points) to 3.0 min (bands at 151 k-points) on 16 vCPUs (Intel Xeon), summing to 7.9 min.", "BoltzTraP2, band interpolation and Boltzmann transport, 3 runs (20 atoms, 26 bands): from 36 s (895 irreducible k-points) to 73 s (1,082 irreducible k-points) on 4 vCPUs, summing to 2.7 min.", "BoltzTraP2, band interpolation and search for valleys (20 atoms, 26 bands, 637 irreducible k-points): 12 s on 4 vCPUs (AMD EPYC).", "Together these used 4.5 vCPU-hours."]}}